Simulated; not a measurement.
{"formula": "Y4RuPt3", "space_group": "P4/mmm", "property": "electric field gradients and quadrupole couplings", "method": {"name": "r²SCAN", "program": "dft", "known_error": "These runs use's own PAW data, which differ from the ground state's."}, "notes": ["The gradients are for atoms at rest. Vzz is the tensor's principal value of largest size. A coupling is the size of eQVzz/h, for the isotope's tabulated quadrupole moment Q (Stone, IAEA, INDC(NDS)-0833, 2021). A site's number counts its element's sites in the structure's order.", "Spin–orbit coupling is left out, which can move the gradients at and beside Pt. In our tests it moved some heavy elements' by next to nothing, and Bi's in Bi₂Se₃ by over half."], "caution": "Some of these results are doubtful; see the notes after them.", "structure": {"cell": {"a": 3.45, "c": 13.898}, "sites": [["Y", "2g", 0, 0, 0.1197], ["Y", "2g", 0, 0, 0.373], ["Ru", "1c", 0.5, 0.5, 0], ["Pt", "1d", 0.5, 0.5, 0.5], ["Pt", "2h", 0.5, 0.5, 0.2478]], "relaxed_in": "r²SCAN", "starting_structure": "a calculated one from the Alexandria database"}, "values": {"sites": {"Y1": {"Vzz_1e21_V_per_m2": 0.6, "asymmetry": 0.0}, "Y2": {"Vzz_1e21_V_per_m2": -0.39, "asymmetry": 0.0}, "Ru": {"Vzz_1e21_V_per_m2": 3.85, "asymmetry": 0.0, "isotope": "101Ru", "quadrupole_coupling_size_MHz": 42.9, "highest_NQR_line_MHz": 12.9}, "Pt1": {"Vzz_1e21_V_per_m2": 1.98, "asymmetry": 0.0, "Vzz_axis": "along c"}, "Pt2": {"Vzz_1e21_V_per_m2": -6.46, "asymmetry": 0.0, "Vzz_axis": "along c"}}}, "ground_state": {"method": "r²SCAN", "program": "dft", "energy_above_hull_meV_per_atom": 40, "magnetic_order": "none"}, "notes_on_the_results": {"notes": ["At Pt1, a coarser mesh of k-points changes the gradient by 8%.", "At Pt2, a coarser mesh of k-points changes the gradient by 5%.", "By Löwdin's projections in the DFT code, Pt1's d orbitals hold 9.06 electrons, and dxy + dx²−y² − (dxz + dyz)/2 − dz² is 0.00, with z along the axis of Vzz; Pt2's d orbitals hold 9.07 electrons, and dxy + dx²−y² − (dxz + dyz)/2 − dz² is +0.02, with z along the axis of Vzz. These counts move charge from anions to cations, so they compare only between sites with like neighbours, and to about 0.03 electron. A positive imbalance makes Vzz more positive, but uneven p orbitals, which aren't counted, often outweigh it.", "The gradient at Pt1 and Pt2 is what is left of large parts that cancel.", "At Y1, Y2 and Ru, a coarser mesh of k-points may change the gradient by up to a quarter, or by 0.04 × 10²¹ V/m² where it is small.", "We haven't compared a gradient at Pt1 and Pt2 with measurement, so the known error doesn't cover it."]}, "run_times": {"this_property": ["r²SCAN single point with electric field gradients (8 atoms, 2,312 k-points): 69 s on 4 vCPUs (Intel Xeon).", "r²SCAN single point with electric field gradients on a coarser k-mesh as a check (8 atoms, 1,176 k-points): 58 s on 4 vCPUs (Intel Xeon).", "r²SCAN single point (8 atoms, 588 k-points): 20 s on 4 vCPUs (AMD EPYC).", "Together these used 9.8 vCPU-minutes."]}}